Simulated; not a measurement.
{"formula": "Ba2Pt4Sn3Bi", "space_group": "P-4m2", "property": "electric field gradients and quadrupole couplings", "method": {"name": "r²SCAN", "program": "dft", "known_error": "These runs use's own PAW data, which differ from the ground state's."}, "notes": ["Spin–orbit coupling is left out, which can move the gradients at and beside Pt, Sn and Bi. In our tests it moved some heavy elements' by next to nothing, and Bi's in Bi₂Se₃ by over half."], "values": {"sites": {"Ba": {"Vzz_1e21_V_per_m2": -2.0, "asymmetry": 0.52, "isotope": "137Ba", "quadrupole_coupling_size_MHz": 11.4, "highest_NQR_line_MHz": 5.96}, "Pt1": {"Vzz_1e21_V_per_m2": 16.8, "asymmetry": 0.0}, "Pt2": {"Vzz_1e21_V_per_m2": 16.7, "asymmetry": 0.0}, "Pt3": {"Vzz_1e21_V_per_m2": -5.0, "asymmetry": 0.37}, "Sn1": {"Vzz_1e21_V_per_m2": -12.9, "asymmetry": 0.0}, "Sn2": {"Vzz_1e21_V_per_m2": -5.68, "asymmetry": 0.1}, "Bi": {"Vzz_1e21_V_per_m2": -35.8, "asymmetry": 0.0, "Vzz_axis": "along c", "isotope": "209Bi", "quadrupole_coupling_size_MHz": 365, "highest_NQR_line_MHz": 60.8}}}, "structure": {"cell": {"a": 4.859, "c": 10.528}, "sites": [["Ba", "2g", 0, 0.5, 0.2446], ["Pt", "1a", 0, 0, 0], ["Pt", "1b", 0.5, 0.5, 0], ["Pt", "2g", 0, 0.5, 0.6302], ["Sn", "1c", 0.5, 0.5, 0.5], ["Sn", "2g", 0, 0.5, 0.8858], ["Bi", "1d", 0, 0, 0.5]], "relaxed_in": "r²SCAN", "starting_structure": "a calculated one from the Alexandria database"}, "ground_state": {"method": "r²SCAN", "program": "dft", "energy_above_hull_meV_per_atom": 21, "magnetic_order": "none"}, "notes_on_the_results": {"notes": ["The gradients are for atoms at rest. Vzz is the tensor's principal value of largest size. A coupling is the size of eQVzz/h, for the isotope's tabulated quadrupole moment Q (Stone, IAEA, INDC(NDS)-0833, 2021, and for Bi arXiv:2503.19488). A site's number counts its element's sites in the structure's order.", "By Löwdin's projections in the DFT code, Bi's p orbital along the axis of Vzz holds 1.17 electrons, and the two across it 1.01 each on average. These counts move charge from anions to cations, so they compare only between sites with like neighbours, and to about 0.03 electron. In our tests an imbalance of under 0.2 electron followed the gradient poorly.", "The gradient at Pt1, Pt2 and Pt3 is what is left of large parts that cancel.", "At Ba, Pt1, Pt2, Pt3, Sn1 and Sn2, a coarser mesh of k-points may change the gradient by up to a quarter, or by 0.04 × 10²¹ V/m² where it is small.", "We haven't compared a gradient at Pt1, Pt2 and Pt3 with measurement, so the known error doesn't cover it."]}, "run_times": {"this_property": ["r²SCAN single point with electric field gradients (10 atoms, 1,568 k-points): 77 s on 4 vCPUs (Intel Xeon).", "r²SCAN single point with electric field gradients on a coarser k-mesh as a check (10 atoms, 726 k-points): 89 s on 4 vCPUs (Intel Xeon).", "r²SCAN single point (10 atoms, 384 k-points): 48 s on 4 vCPUs (AMD EPYC).", "Together these used 14 vCPU-minutes."]}}